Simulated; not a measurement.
{"subject": "A step of wet etching: the Hf–O bond of Hf(OH)₃–OHf(OH)₃, attacked in water by HF₂⁻, with 2 further water molecules", "context": "The cluster is a free molecule that stands for one site of HfO₂, with no lattice to hold it. A metal starts with at most four neighbours here, fewer than it has in many solids, and so may react far more easily than its film. Its levels include its uptake of water, which is taken to be fast, so they aren't like for like with a nonmetal's. It can take up only the case's own few waters, which it shares with any second metal, so it may still have too few. The etchant is met in buffered and dilute HF. Clusters and etchants are crossed systematically, so this needn't be a workable etch, and one step's rate isn't a film's etch rate.", "cluster_smiles": "[OH][Hf]([OH])([OH])[O:2][Hf:1]([OH])([OH])[OH]", "etchant_smiles": "[F-:3].F", "numbered_atoms": "1 is the centre, 2 leaves it, and 3 or an atom like it attacks. Protons on N, O, S and halogens are free to move, so the names are of the starting forms.", "total_charge": -1, "method": {"search": "A learned potential (OrbMol-v2), with a correction for the solvent that we fitted to DFT, searched at random for the complexes, intermediates and saddles, with protons passing directly or by way of the other molecules. It kept only paths on which the named etchant breaks the named bond, though a water may bind the centre too, and which leave the cluster's other bonds whole. So an attack by another of the molecules, on another bond or on a capping group may be faster. It also left out structures with a further bridge to a metal, which can be much lower. Most of that search ran on a quicker network that we taught to copy the potential, which then refined the lowest. A second search tried more of the waters on each metal, and other ways of sharing them and their protons, at the minima and saddles of the likelier paths, and a third did so again at those that then seemed to decide the barrier. DFT converged those that seemed clearly lower, and ωB97M-V chose among them. B3LYP-D4 binds each of a metal's ligands about 10 kJ/mol more weakly than ωB97M-V. That, and its liking for H₃O⁺, were then allowed for in choosing those forms, the paths and the side wells. All structures are closed shells, so no path by way of radicals, or of the solid's own electrons and holes, was searched.", "structures_and_vibrations": "B3LYP-D4 in PySCF, in a C-PCM continuum of water with SMD's radii (but at least 2 Å for metals), then converged the lowest candidates, followed each saddle downhill to both its ends by relaxations in short steps, and gave the vibrations, by differences of its forces. Its basis is def2-SVP on H to F, and def2-TZVP on heavier atoms without the main groups' f functions, with diffuse functions on N, chalcogens and halogens. Every structure, vibration and energy here is from DFT or beyond. ", "energies": "Final energies are single points by PySCF, in the def2-TZVPD basis with density fitting, in SMD's continuum of water at 25 °C, with SMD18's radii for Br and I and at least 2 Å for each metal. Elements past Kr have def2's scalar-relativistic core potentials, and there is no other relativity, no spin–orbit coupling and no counterpoise correction. The second continuum is C-PCM, with 1.2 times the van der Waals radii (1.32 Å for H, and at least 2.4 Å for metals) and no surface tensions. The values in a vacuum are on the same structures. There most ions with two or more negative charges don't bind their last electrons, which only the basis holds in. CCSD(T) is a composite estimate of its basis limit in a vacuum, with ωB97M-V's solvation energy added: Hartree–Fock in quadruple zeta, MP2's correlation extrapolated from triple and quadruple zeta (both by PySCF), and Psi4's DLPNO-CCSD(T) less its local MP2 in triple zeta, with its normal cut-offs, but for a tight one on pairs and looser ones on triples. The bases are jun-cc-pV(n+d)Z for H, B to F and Al to Cl, cc-pwCVnZ for the d block, and aug-cc-pwCVnZ less its highest diffuse shell for the heavier p block, with core potentials from Cu on. The d block's outer cores and the heavier p block's d shells are correlated, and other cores are frozen. On 14 small reactions of ours, the local approximation was 0.014 eV (0.6% of their mean size) from canonical CCSD(T) on average, and at most 0.04 eV (3%), and bound every complex a little too weakly.", "charges_and_bond_orders": "Charges, Wiberg's bond orders (both in intrinsic atomic orbitals) and frontier levels are ωB97M-V's in SMD. Atoms are numbered by their lines in that point's own structure, and angles are in degrees.", "free_energies": "A free energy adds to each method's energy the zero-point and thermal terms of a rigid rotor and harmonic oscillator, with Grimme's free-rotor entropy for soft modes, at 1 mol/L. Each state is the lowest arrangement that was found for it, with no symmetry number or entropy of conformers, so values are for one bond. Changes of conformer and of hydrogen bonds, the moves of protons away from an intermediate's centre or within the reactants' and products' complexes, and a metal's uptake of water are all taken to be fast.", "barriers_and_rates": "The barrier is the largest rise in free energy along the path, from the separate reactants, their complex, or any intermediate that is reached before that rise's top. B3LYP-D4, with estimated thermal terms, judges which minima off the path are so reached. But where such a minimum seemed deep enough to raise the barrier, and its way in lay within about 30 kJ/mol of that top, ωB97M-V at 25 °C settles it for all methods. Every method's barrier is along the path that is lowest by ωB97M-V, which needn't be its own lowest. Rates are Eyring's, with no tunnelling or recrossing. The continuum is that of pure water at 25 °C at every temperature, which is a rough stand-in for a hot or concentrated bath, and its own entropy is counted in the energy. Bringing molecules together costs a gas's entropy here, so a barrier from the separate reactants probably grows too fast with temperature, by roughly 15 kJ/mol in 100 K, and these rates give no reliable activation energy."}, "known_errors": "These calculations missed their check against measurements, in every method. On 31 measured rates of molecules in water, ωB97M-V's barriers are 13 kJ/mol (17%) off on average, which is over a hundredfold in rate. It orders 49 of 53 clearly different pairs of molecules' rates rightly, but its differences are about as far off as the measured ones are large. Against 19 etch rates of Si, Ge and their compounds, each taken as one site's barrier, it's 27 kJ/mol (30%) off, and orders only 16 of 21 clear pairs rightly, so it doesn't predict selectivities. Its 22 activation energies are 30 kJ/mol (51%) too low on average. No molecule tested an oxidation, fluoride's attack on Si, or any bond of Si or Ge but Si–O, and nothing tested HfO₂, ZrO₂, a low-k film or any III–V compound but AlN. For metals, ωB97M-V's barriers are 15 kJ/mol (29%) too low on average for eight exchanges on dissolved Al and Ga. Against nine etch rates of metals' oxides they are 44 (54%) too low, and order only 8 of 14 clear pairs rightly. In our own tests, three new searches in place of the one, with an earlier and less thorough way of following them up, moved 102 barriers by 4 kJ/mol (6%) on average, 13 of them by over 10, and by at most 26. Converging and vibrating the structures again in a triple-zeta basis on every atom moved 21 smaller cases' barriers by 1.2 kJ/mol (1.4%) on average, and by at most 4. The forces leave out the grid's response. Adding it, on a finer grid, moved 34 structures' free energies by 0.3 kJ/mol on average (0.4% of a typical barrier), and by at most 3.", "separate_reactants": {"about": "The zero of every level is the cluster alone at 1 mol/L, and the etchant together with its waters at 1 mol/L, each in the continuum. Its metal has taken up no more water there, so the other levels include any that it then binds. The etchant's waters are arranged as in a further search, for forms with fewer hydrogen bonds, whose softer vibrations lower the free energy. ", "cluster": {"centre": "Hf6", "centre's_charge": 1.86, "centre's_neighbours": [{"atoms": "Hf6–O5", "group": "O(Hf), which leaves", "length_ang": 1.968, "bond_order": 0.92, "charge": -0.86, "hydrogen_bonds_accepted": 0}, {"atoms": "Hf6–O7", "group": "OH", "length_ang": 1.984, "bond_order": 0.88, "charge": -0.87, "hydrogen_bonds_accepted": 0, "angle_from_the_leaving_atom": 113}, {"atoms": "Hf6–O8", "group": "OH", "length_ang": 2.009, "bond_order": 0.8, "charge": -0.87, "hydrogen_bonds_accepted": 1, "angle_from_the_leaving_atom": 103}, {"atoms": "Hf6–O9", "group": "OH", "length_ang": 1.998, "bond_order": 0.85, "charge": -0.88, "hydrogen_bonds_accepted": 0, "angle_from_the_leaving_atom": 109}], "highest_filled_eV": -10.87, "lowest_empty_eV": 0.514}, "etchant_with_its_waters": {"molecules": "HF₂⁻ + 2 H₂O", "highest_filled_eV": -11.267, "imaginary_modes_counted_as_real_per_cm": ["16i", "4i"]}}, "mechanism": "binding first: the metal takes a new group, beside its waters or in place of one, and the bond breaks afterwards", "lowest_path_found": [{"point": "the reactants' complex", "molecules": "Hf₂H₁₁O₉⁺ + 2 F⁻", "free_energy_at_25_C_kJ_per_mol": {"ωB97M-V": -28.2, "PBE0-D3(BJ)": -17.3, "r²SCAN-D4": -35.3, "LC-ωPBE-D3(BJ)": -22.9, "ωB97M-V in C-PCM": -51.5}, "energy_without_thermal_terms_by_ωB97M-V_kJ_per_mol": -128.4, "centre": "Hf6", "centre's_charge": 1.72, "centre's_neighbours": [{"atoms": "Hf6–O5", "group": "O(Hf), which leaves", "length_ang": 1.998, "bond_order": 0.86, "charge": -0.85, "hydrogen_bonds_accepted": 0}, {"atoms": "Hf6–O7", "group": "OH", "length_ang": 2.009, "bond_order": 0.85, "charge": -0.87, "hydrogen_bonds_accepted": 0, "angle_from_the_leaving_atom": 99}, {"atoms": "Hf6–O8", "group": "OH₂", "length_ang": 2.254, "bond_order": 0.38, "charge": -0.76, "hydrogen_bonds_accepted": 0, "angle_from_the_leaving_atom": 93}, {"atoms": "Hf6–O9", "group": "OH", "length_ang": 2.013, "bond_order": 0.84, "charge": -0.87, "hydrogen_bonds_accepted": 0, "angle_from_the_leaving_atom": 101}, {"atoms": "Hf6–O12", "group": "OH₂", "length_ang": 2.29, "bond_order": 0.34, "charge": -0.75, "hydrogen_bonds_accepted": 0, "angle_from_the_leaving_atom": 167}, {"atoms": "Hf6–O13", "group": "OH₂", "length_ang": 2.314, "bond_order": 0.32, "charge": -0.74, "hydrogen_bonds_accepted": 0, "angle_from_the_leaving_atom": 88}]}, {"point": "saddle 1", "what": "Between the two ends of its descents, Hf6–F10 forms.", "unstable_mode_per_cm": "53i", "that_mode_mostly_changes": ["Hf6–F10"], "free_energy_at_25_C_kJ_per_mol": {"ωB97M-V": -14.0, "PBE0-D3(BJ)": -1.2, "r²SCAN-D4": -19.8, "LC-ωPBE-D3(BJ)": -9.2, "ωB97M-V in C-PCM": -51.3}, "energy_without_thermal_terms_by_ωB97M-V_kJ_per_mol": -106.7, "centre": "Hf6", "centre's_charge": 1.78, "centre's_neighbours": [{"atoms": "Hf6–O5", "group": "O(Hf), which leaves", "length_ang": 1.975, "bond_order": 0.92, "charge": -0.87, "hydrogen_bonds_accepted": 0}, {"atoms": "Hf6–O7", "group": "OH₂", "length_ang": 2.233, "bond_order": 0.4, "charge": -0.77, "hydrogen_bonds_accepted": 0, "angle_from_the_leaving_atom": 132}, {"atoms": "Hf6–O8", "group": "OH", "length_ang": 1.99, "bond_order": 0.89, "charge": -0.85, "hydrogen_bonds_accepted": 0, "angle_from_the_leaving_atom": 110}, {"atoms": "Hf6–O9", "group": "OH", "length_ang": 1.996, "bond_order": 0.88, "charge": -0.86, "hydrogen_bonds_accepted": 0, "angle_from_the_leaving_atom": 99}, {"atoms": "Hf6–F10", "group": "F", "length_ang": 3.047, "bond_order": 0.08, "charge": -0.71, "hydrogen_bonds_accepted": 2, "angle_from_the_leaving_atom": 80}, {"atoms": "Hf6–O12", "group": "OH₂", "length_ang": 2.265, "bond_order": 0.37, "charge": -0.75, "hydrogen_bonds_accepted": 0, "angle_from_the_leaving_atom": 86}], "other_imaginary_modes_counted_as_real_per_cm": ["64i"]}, {"point": "intermediate 1", "what": "an intermediate with the bond whole, and a new group other than water on the metal", "molecules": "Hf₂H₁₁O₉F + F⁻", "free_energy_at_25_C_kJ_per_mol": {"ωB97M-V": -97.6, "PBE0-D3(BJ)": -73.1, "r²SCAN-D4": -96.2, "LC-ωPBE-D3(BJ)": -87.8, "ωB97M-V in C-PCM": -136.3}, "energy_without_thermal_terms_by_ωB97M-V_kJ_per_mol": -198.6, "centre": "Hf6", "centre's_charge": 1.72, "centre's_neighbours": [{"atoms": "Hf6–O5", "group": "O(Hf), which leaves", "length_ang": 2.028, "bond_order": 0.78, "charge": -0.88, "hydrogen_bonds_accepted": 0}, {"atoms": "Hf6–O7", "group": "OH₂", "length_ang": 2.328, "bond_order": 0.31, "charge": -0.75, "hydrogen_bonds_accepted": 0, "angle_from_the_leaving_atom": 87}, {"atoms": "Hf6–O8", "group": "OH", "length_ang": 2.026, "bond_order": 0.8, "charge": -0.89, "hydrogen_bonds_accepted": 0, "angle_from_the_leaving_atom": 96}, {"atoms": "Hf6–O9", "group": "OH", "length_ang": 2.025, "bond_order": 0.8, "charge": -0.89, "hydrogen_bonds_accepted": 0, "angle_from_the_leaving_atom": 96}, {"atoms": "Hf6–F10", "group": "F", "length_ang": 2.039, "bond_order": 0.58, "charge": -0.63, "hydrogen_bonds_accepted": 0, "angle_from_the_leaving_atom": 165}, {"atoms": "Hf6–O12", "group": "OH₂", "length_ang": 2.32, "bond_order": 0.32, "charge": -0.73, "hydrogen_bonds_accepted": 0, "angle_from_the_leaving_atom": 85}]}, {"point": "saddle 2", "what": "Between the two ends of its descents, H21 moves from F11 to O5.", "unstable_mode_per_cm": "226i", "that_mode_mostly_changes": ["O5–H21", "F11–H21"], "free_energy_at_25_C_kJ_per_mol": {"ωB97M-V": -79.4, "PBE0-D3(BJ)": -57.3, "r²SCAN-D4": -80.5, "LC-ωPBE-D3(BJ)": -73.6, "ωB97M-V in C-PCM": -120.9}, "energy_without_thermal_terms_by_ωB97M-V_kJ_per_mol": -164.7, "centre": "Hf6", "centre's_charge": 1.73, "centre's_neighbours": [{"atoms": "Hf6–O5", "group": "OH(Hf), which leaves", "length_ang": 2.148, "bond_order": 0.52, "charge": -0.86, "hydrogen_bonds_accepted": 0}, {"atoms": "Hf6–O7", "group": "OH", "length_ang": 2.117, "bond_order": 0.57, "charge": -0.88, "hydrogen_bonds_accepted": 1, "angle_from_the_leaving_atom": 85}, {"atoms": "Hf6–O9", "group": "OH", "length_ang": 2.041, "bond_order": 0.79, "charge": -0.9, "hydrogen_bonds_accepted": 0, "angle_from_the_leaving_atom": 172}, {"atoms": "Hf6–F10", "group": "F", "length_ang": 2.029, "bond_order": 0.61, "charge": -0.62, "hydrogen_bonds_accepted": 0, "angle_from_the_leaving_atom": 92}, {"atoms": "Hf6–O12", "group": "OH", "length_ang": 2.028, "bond_order": 0.8, "charge": -0.9, "hydrogen_bonds_accepted": 0, "angle_from_the_leaving_atom": 89}, {"atoms": "Hf6–O13", "group": "OH₂", "length_ang": 2.348, "bond_order": 0.29, "charge": -0.73, "hydrogen_bonds_accepted": 0, "angle_from_the_leaving_atom": 87}], "other_changing_bonds": [{"atoms": "O5–H21", "length_ang": 1.211, "bond_order": 0.41}, {"atoms": "F11–H21", "length_ang": 1.146, "bond_order": 0.4}]}, {"point": "intermediate 2", "what": "an intermediate with the bond whole, and a new group other than water on the metal", "molecules": "Hf₂H₁₁O₉F + F⁻", "free_energy_at_25_C_kJ_per_mol": {"ωB97M-V": -102.6, "PBE0-D3(BJ)": -78.6, "r²SCAN-D4": -99.1, "LC-ωPBE-D3(BJ)": -97.1, "ωB97M-V in C-PCM": -141.7}, "energy_without_thermal_terms_by_ωB97M-V_kJ_per_mol": -198.1, "centre": "Hf6", "centre's_charge": 1.86, "centre's_neighbours": [{"atoms": "Hf6–O5", "group": "OH(Hf), which leaves", "length_ang": 2.147, "bond_order": 0.5, "charge": -0.82, "hydrogen_bonds_accepted": 0}, {"atoms": "Hf6–O7", "group": "OH", "length_ang": 2.041, "bond_order": 0.71, "charge": -0.87, "hydrogen_bonds_accepted": 1, "angle_from_the_leaving_atom": 86}, {"atoms": "Hf6–O8", "group": "OH", "length_ang": 2.04, "bond_order": 0.71, "charge": -0.87, "hydrogen_bonds_accepted": 1, "angle_from_the_leaving_atom": 86}, {"atoms": "Hf6–O9", "group": "OH", "length_ang": 2.011, "bond_order": 0.83, "charge": -0.89, "hydrogen_bonds_accepted": 0, "angle_from_the_leaving_atom": 90}, {"atoms": "Hf6–F11", "group": "F", "length_ang": 2.004, "bond_order": 0.67, "charge": -0.59, "hydrogen_bonds_accepted": 0, "angle_from_the_leaving_atom": 179}]}, {"point": "saddle 3", "what": "Between the two ends of its descents, Hf6–F10 forms.", "unstable_mode_per_cm": "81i", "that_mode_mostly_changes": ["Hf6–F10"], "free_energy_at_25_C_kJ_per_mol": {"ωB97M-V": -92.5, "PBE0-D3(BJ)": -66.4, "r²SCAN-D4": -89.0, "LC-ωPBE-D3(BJ)": -87.7, "ωB97M-V in C-PCM": -137.3}, "energy_without_thermal_terms_by_ωB97M-V_kJ_per_mol": -168.6, "centre": "Hf6", "centre's_charge": 1.82, "centre's_neighbours": [{"atoms": "Hf6–O5", "group": "OH(Hf), which leaves", "length_ang": 2.153, "bond_order": 0.49, "charge": -0.82, "hydrogen_bonds_accepted": 0}, {"atoms": "Hf6–O7", "group": "OH", "length_ang": 2.076, "bond_order": 0.65, "charge": -0.86, "hydrogen_bonds_accepted": 1, "angle_from_the_leaving_atom": 84}, {"atoms": "Hf6–O8", "group": "OH", "length_ang": 1.991, "bond_order": 0.88, "charge": -0.86, "hydrogen_bonds_accepted": 0, "angle_from_the_leaving_atom": 94}, {"atoms": "Hf6–O9", "group": "OH", "length_ang": 2.02, "bond_order": 0.79, "charge": -0.9, "hydrogen_bonds_accepted": 0, "angle_from_the_leaving_atom": 90}, {"atoms": "Hf6–F10", "group": "FH", "length_ang": 3.327, "bond_order": 0.04, "charge": -0.66, "hydrogen_bonds_accepted": 0, "angle_from_the_leaving_atom": 91}, {"atoms": "Hf6–F11", "group": "F", "length_ang": 2.014, "bond_order": 0.64, "charge": -0.6, "hydrogen_bonds_accepted": 0, "angle_from_the_leaving_atom": 168}]}, {"point": "intermediate 3", "what": "an intermediate with the bond whole, and a new group other than water on the metal", "molecules": "Hf₂H₁₁O₉F₂⁻", "free_energy_at_25_C_kJ_per_mol": {"ωB97M-V": -167.7, "PBE0-D3(BJ)": -132.8, "r²SCAN-D4": -159.1, "LC-ωPBE-D3(BJ)": -160.1, "ωB97M-V in C-PCM": -224.6}, "energy_without_thermal_terms_by_ωB97M-V_kJ_per_mol": -258.2, "centre": "Hf6", "centre's_charge": 1.76, "centre's_neighbours": [{"atoms": "Hf6–O5", "group": "OH(Hf), which leaves", "length_ang": 2.224, "bond_order": 0.42, "charge": -0.83, "hydrogen_bonds_accepted": 0}, {"atoms": "Hf6–O7", "group": "OH", "length_ang": 2.04, "bond_order": 0.78, "charge": -0.9, "hydrogen_bonds_accepted": 0, "angle_from_the_leaving_atom": 177}, {"atoms": "Hf6–O8", "group": "OH", "length_ang": 2.112, "bond_order": 0.58, "charge": -0.88, "hydrogen_bonds_accepted": 1, "angle_from_the_leaving_atom": 88}, {"atoms": "Hf6–O9", "group": "OH", "length_ang": 2.103, "bond_order": 0.59, "charge": -0.87, "hydrogen_bonds_accepted": 1, "angle_from_the_leaving_atom": 83}, {"atoms": "Hf6–F10", "group": "F", "length_ang": 2.033, "bond_order": 0.61, "charge": -0.62, "hydrogen_bonds_accepted": 0, "angle_from_the_leaving_atom": 88}, {"atoms": "Hf6–F11", "group": "F", "length_ang": 2.038, "bond_order": 0.59, "charge": -0.63, "hydrogen_bonds_accepted": 0, "angle_from_the_leaving_atom": 87}]}, {"point": "saddle 4", "what": "Between the two ends of its descents, Hf6–O5 breaks.", "unstable_mode_per_cm": "73i", "that_mode_mostly_changes": ["O5–Hf6"], "free_energy_at_25_C_kJ_per_mol": {"ωB97M-V": -104.5, "PBE0-D3(BJ)": -75.9, "r²SCAN-D4": -100.9, "LC-ωPBE-D3(BJ)": -95.7, "ωB97M-V in C-PCM": -151.0}, "energy_without_thermal_terms_by_ωB97M-V_kJ_per_mol": -198.7, "centre": "Hf6", "centre's_charge": 1.85, "centre's_neighbours": [{"atoms": "Hf6–O5", "group": "OH(Hf), which leaves", "length_ang": 3.314, "bond_order": 0.05, "charge": -0.9, "hydrogen_bonds_accepted": 0}, {"atoms": "Hf6–O7", "group": "OH", "length_ang": 1.995, "bond_order": 0.87, "charge": -0.86, "hydrogen_bonds_accepted": 0, "angle_from_the_leaving_atom": 173}, {"atoms": "Hf6–O8", "group": "OH", "length_ang": 2.079, "bond_order": 0.64, "charge": -0.87, "hydrogen_bonds_accepted": 1, "angle_from_the_leaving_atom": 81}, {"atoms": "Hf6–O9", "group": "OH", "length_ang": 2.06, "bond_order": 0.67, "charge": -0.87, "hydrogen_bonds_accepted": 1, "angle_from_the_leaving_atom": 76}, {"atoms": "Hf6–F10", "group": "F", "length_ang": 2.021, "bond_order": 0.63, "charge": -0.61, "hydrogen_bonds_accepted": 0, "angle_from_the_leaving_atom": 86}, {"atoms": "Hf6–F11", "group": "F", "length_ang": 2.014, "bond_order": 0.61, "charge": -0.6, "hydrogen_bonds_accepted": 1, "angle_from_the_leaving_atom": 59}]}, {"point": "the products' complex", "molecules": "HfH₅O₄F₂⁻ + HfH₆O₅", "free_energy_at_25_C_kJ_per_mol": {"ωB97M-V": -118.2, "PBE0-D3(BJ)": -93.6, "r²SCAN-D4": -116.0, "LC-ωPBE-D3(BJ)": -111.8, "ωB97M-V in C-PCM": -166.7}, "energy_without_thermal_terms_by_ωB97M-V_kJ_per_mol": -204.2, "centre": "Hf6", "centre's_charge": 1.76, "centre's_neighbours": [{"atoms": "Hf6–O5", "group": "OH₂(Hf), which leaves", "length_ang": 4.074, "bond_order": 0, "charge": -0.74, "hydrogen_bonds_accepted": 0}, {"atoms": "Hf6–O7", "group": "OH", "length_ang": 2.077, "bond_order": 0.66, "charge": -0.89, "hydrogen_bonds_accepted": 1}, {"atoms": "Hf6–O8", "group": "OH", "length_ang": 2.103, "bond_order": 0.6, "charge": -0.87, "hydrogen_bonds_accepted": 1}, {"atoms": "Hf6–O9", "group": "OH", "length_ang": 2.029, "bond_order": 0.8, "charge": -0.9, "hydrogen_bonds_accepted": 0}, {"atoms": "Hf6–F10", "group": "F", "length_ang": 2.032, "bond_order": 0.6, "charge": -0.63, "hydrogen_bonds_accepted": 0}, {"atoms": "Hf6–F11", "group": "F", "length_ang": 2.039, "bond_order": 0.6, "charge": -0.63, "hydrogen_bonds_accepted": 0}, {"atoms": "Hf6–O13", "group": "OH₂", "length_ang": 2.287, "bond_order": 0.34, "charge": -0.72, "hydrogen_bonds_accepted": 0}]}], "barrier": {"at_25_C_kJ_per_mol": {"ωB97M-V": 63.2, "PBE0-D3(BJ)": 56.9, "r²SCAN-D4": 58.2, "LC-ωPBE-D3(BJ)": 64.4, "ωB97M-V in C-PCM": 73.6}, "range_over_the_methods_kJ_per_mol": 16.7, "that_range_as_percent_of_ωB97M-V's_barrier": 26, "by_ωB97M-V_it_runs": "from intermediate 3 to saddle 4", "its_parts_by_ωB97M-V_kJ_per_mol": {"energy_in_a_vacuum": 57.8, "the_continuum": 1.6, "zero_point_energy": 2.2, "thermal_enthalpy": -2.1, "minus_T_times_entropy": 3.7}, "the_same_rise_by_the_structures'_B3LYP-D4_kJ_per_mol": 55.1}, "rates": [{"celsius": 25, "barrier_by_ωB97M-V_kJ_per_mol": 63.2, "log10_of_the_rate_per_second_with_1_mol_per_L_of_etchant": {"ωB97M-V": 1.7, "PBE0-D3(BJ)": 2.8, "r²SCAN-D4": 2.6, "LC-ωPBE-D3(BJ)": 1.5, "ωB97M-V in C-PCM": -0.1}}, {"celsius": 80, "barrier_by_ωB97M-V_kJ_per_mol": 63.9, "log10_of_the_rate_per_second_with_1_mol_per_L_of_etchant": {"ωB97M-V": 3.4, "PBE0-D3(BJ)": 4.3, "r²SCAN-D4": 4.2, "LC-ωPBE-D3(BJ)": 3.2, "ωB97M-V in C-PCM": 1.9}}], "other_minima": [{"point": "intermediate 4", "what": "an intermediate with the bond whole, and a new group other than water on the metal", "molecules": "Hf₂H₁₁O₉F₂⁻", "free_energy_at_25_C_kJ_per_mol": {"ωB97M-V": -151.6, "PBE0-D3(BJ)": -118.2, "r²SCAN-D4": -146.1, "LC-ωPBE-D3(BJ)": -140.6, "ωB97M-V in C-PCM": -206.4}, "energy_without_thermal_terms_by_ωB97M-V_kJ_per_mol": -246.3, "centre": "Hf6", "centre's_charge": 1.72, "centre's_neighbours": [{"atoms": "Hf6–O5", "group": "O(Hf), which leaves", "length_ang": 2.02, "bond_order": 0.79, "charge": -0.87, "hydrogen_bonds_accepted": 0}, {"atoms": "Hf6–O7", "group": "OH", "length_ang": 2.037, "bond_order": 0.78, "charge": -0.9, "hydrogen_bonds_accepted": 0, "angle_from_the_leaving_atom": 96}, {"atoms": "Hf6–O8", "group": "OH", "length_ang": 2.115, "bond_order": 0.58, "charge": -0.88, "hydrogen_bonds_accepted": 1, "angle_from_the_leaving_atom": 88}, {"atoms": "Hf6–O9", "group": "OH₂", "length_ang": 2.324, "bond_order": 0.31, "charge": -0.74, "hydrogen_bonds_accepted": 0, "angle_from_the_leaving_atom": 87}, {"atoms": "Hf6–F10", "group": "F", "length_ang": 2.041, "bond_order": 0.59, "charge": -0.63, "hydrogen_bonds_accepted": 0, "angle_from_the_leaving_atom": 94}, {"atoms": "Hf6–F11", "group": "F", "length_ang": 2.056, "bond_order": 0.56, "charge": -0.65, "hydrogen_bonds_accepted": 0, "angle_from_the_leaving_atom": 170}]}], "ways_into_side_wells": [{"from": "intermediate 3", "to": "intermediate 4", "point": "saddle 5", "what": "Between the two ends of its descents, H23 moves from O5 to O9.", "unstable_mode_per_cm": "1290i", "that_mode_mostly_changes": ["O9–H23", "O5–H23"], "free_energy_at_25_C_kJ_per_mol": {"ωB97M-V": -109.6, "PBE0-D3(BJ)": -82.4, "r²SCAN-D4": -110.6, "LC-ωPBE-D3(BJ)": -104.0, "ωB97M-V in C-PCM": -169.1}, "energy_without_thermal_terms_by_ωB97M-V_kJ_per_mol": -194.4, "centre": "Hf6", "centre's_charge": 1.79, "centre's_neighbours": [{"atoms": "Hf6–O5", "group": "OH(Hf), which leaves", "length_ang": 2.117, "bond_order": 0.55, "charge": -0.89, "hydrogen_bonds_accepted": 0}, {"atoms": "Hf6–O7", "group": "OH", "length_ang": 2.077, "bond_order": 0.65, "charge": -0.87, "hydrogen_bonds_accepted": 1, "angle_from_the_leaving_atom": 89}, {"atoms": "Hf6–O8", "group": "OH", "length_ang": 2.063, "bond_order": 0.69, "charge": -0.86, "hydrogen_bonds_accepted": 1, "angle_from_the_leaving_atom": 95}, {"atoms": "Hf6–O9", "group": "OH", "length_ang": 2.286, "bond_order": 0.35, "charge": -0.86, "hydrogen_bonds_accepted": 1, "angle_from_the_leaving_atom": 64}, {"atoms": "Hf6–F10", "group": "F", "length_ang": 2.027, "bond_order": 0.61, "charge": -0.62, "hydrogen_bonds_accepted": 0, "angle_from_the_leaving_atom": 95}, {"atoms": "Hf6–F11", "group": "F", "length_ang": 2.018, "bond_order": 0.64, "charge": -0.6, "hydrogen_bonds_accepted": 0, "angle_from_the_leaving_atom": 155}], "other_changing_bonds": [{"atoms": "O5–H23", "length_ang": 1.216, "bond_order": 0.39}, {"atoms": "O9–H23", "length_ang": 1.226, "bond_order": 0.4}]}], "net_reaction": {"about": "That bond's reaction with the neutral reagent, between separate molecules in the continuum with no explicit water, each at 1 mol/L but for water, which is pure. Against eight measured equilibria, ωB97M-V's net reactions are 28 kJ/mol (109%) too favourable for the four in which HF replaces a borate's OH, and 6 (47%) off on average for the rest. Against the NBS tables (Wagman et al., J. Phys. Chem. Ref. Data 11, Suppl. 2, 1982), ωB97M-V in SMD hydrates a lone HF 14 kJ/mol (43%) too weakly, and a water 4 kJ/mol (16%) too strongly, which by itself makes the side with HF too high.", "smiles": "F + [OH][Hf]([OH])([OH])[O][Hf]([OH])([OH])[OH] >> [OH][Hf]([OH])([OH])[F] + [OH][Hf]([OH])([OH])[OH]", "free_energy_at_25_C_kJ_per_mol": {"ωB97M-V": -49.7, "PBE0-D3(BJ)": -47.3, "r²SCAN-D4": -50.1, "LC-ωPBE-D3(BJ)": -52.9, "CCSD(T)": -40.8, "ωB97M-V in C-PCM": -46.7}, "energy_without_thermal_terms_by_ωB97M-V_kJ_per_mol": -29.5}, "other_saddles_or_held_points": {"about": "These are the structures' own B3LYP-D4 energies, with no thermal terms, above the reactants' complex. None is on the paths above.", "list": [{"between": ["the products' complex", "an intermediate with the bond whole, and a new group other than water on the metal"], "is_a_saddle": true, "energy_kJ_per_mol": -43.6, "changing_bonds_ang": ["O–Hf 2.75"]}, {"between": ["intermediate 4", "intermediate 1"], "is_a_saddle": true, "energy_kJ_per_mol": -33.0, "changing_bonds_ang": ["Hf–F 3.04"]}, {"between": ["intermediate 3", "an intermediate with the bond whole, and a new group other than water on the metal"], "is_a_saddle": true, "energy_kJ_per_mol": -26.2, "changing_bonds_ang": ["O–H 1.27", "O–H 1.42", "O–H 1.17", "O–H 1.07"]}, {"between": ["the reactants' complex", "intermediate 2"], "is_a_saddle": true, "energy_kJ_per_mol": 26.0, "changing_bonds_ang": ["Hf–F 3.34", "F–H 1.05", "F–H 1.27"]}]}, "starts_in_the_search": 9478, "series": ["M(OH)₃–OM(OH)₃, in which what changes is the element M", "Hf(OH)₃ bound to a metal through O, in which what changes is the group that leaves", "Hf(OH)₃–OHf(OH)₃ with each etchant"], "structures_ang": {"the separate cluster": ["O -1.800 1.002 2.934", "Hf -0.548 -0.175 1.911", "O -1.511 -1.560 0.855", "O 0.728 -0.978 3.224", "O 0.408 0.819 0.498", "Hf 0.603 0.547 -1.441", "O 2.437 0.015 -1.981", "O -0.698 -0.933 -1.832", "O 0.066 2.229 -2.377", "H -2.575 1.449 2.565", "H -1.360 -1.530 -0.115", "H 1.362 -1.684 3.034", "H 3.184 -0.222 -1.414", "H -0.691 -1.492 -2.621", "H 0.396 2.512 -3.241"], "the reactants' complex": ["O -2.288 2.701 2.890", "Hf -1.703 1.757 1.223", "O -3.099 0.703 0.295", "O -0.933 2.942 -0.222", "O -0.224 0.527 1.618", "Hf 1.141 -0.401 0.493", "O 2.583 0.998 0.525", "O -0.318 -1.983 -0.175", "O 1.898 -1.709 1.822", "F 1.106 -3.500 -1.603", "F -1.958 -0.701 -1.647", "O 2.356 -1.428 -1.154", "O 0.205 0.635 -1.353", "H -3.203 2.805 3.187", "H -2.781 0.129 -0.452", "H -0.393 3.725 -0.041", "H 0.142 -2.687 -0.742", "H -1.050 -1.592 -0.747", "H 1.407 -2.441 2.219", "H 3.393 1.013 -0.002", "H 2.508 -0.917 -1.964", "H 1.921 -2.323 -1.435", "H -0.046 1.565 -1.139", "H -0.663 0.180 -1.594"], "saddle 1": ["O 2.900 2.197 0.745", "Hf 0.937 1.800 0.992", "O 0.573 3.693 1.638", "O 1.121 0.212 2.260", "O 0.541 0.967 -0.780", "Hf 0.011 -0.749 -1.600", "O -1.646 -2.170 -1.131", "O 1.557 -1.529 -2.581", "O -1.073 -0.063 -3.128", "F -2.558 -0.084 -0.102", "F -0.813 -3.646 0.688", "O 0.720 -1.711 0.325", "O -1.305 1.533 1.267", "H 3.543 1.624 0.305", "H -0.306 4.097 1.671", "H 1.945 0.054 2.745", "H -1.393 -2.856 -0.409", "H 1.729 -1.425 -3.528", "H -1.666 0.688 -3.257", "H -2.259 -1.512 -0.678", "H 0.175 -2.522 0.612", "H 0.869 -1.120 1.108", "H -1.752 1.679 2.114", "H -1.848 0.843 0.724"], "intermediate 1": ["O -1.995 0.360 1.474", "Hf -1.455 -1.354 0.454", "O -3.121 -1.494 -0.677", "O 0.150 -1.314 2.109", "O -0.182 -0.770 -0.915", "Hf 0.698 0.954 -1.516", "O 0.116 1.819 0.565", "O 1.563 0.175 -3.175", "O -0.981 1.779 -2.289", "F 1.769 2.687 -1.608", "F 1.806 0.598 2.126", "O 2.522 0.239 -0.273", "O -1.456 -3.338 0.932", "H -2.856 0.757 1.280", "H -3.926 -1.985 -0.460", "H 0.662 -2.130 2.221", "H -0.741 1.426 0.887", "H 2.097 0.695 -3.790", "H -1.007 2.669 -2.666", "H 0.771 1.510 1.250", "H 2.363 0.345 0.720", "H 3.368 0.671 -0.467", "H -0.983 -3.748 1.668", "H 0.816 -0.550 2.152"], "saddle 2": ["O 3.019 0.385 -1.859", "Hf 1.000 0.318 -1.599", "O -0.248 -1.103 -2.393", "O 0.569 1.786 -2.832", "O 0.145 1.019 0.085", "Hf -1.257 0.152 1.463", "O 0.261 -1.281 1.815", "O 1.638 -1.440 -0.304", "O -2.525 -0.906 2.661", "F -2.800 1.224 0.694", "F 0.984 3.013 1.020", "O -0.715 1.533 2.845", "O -1.873 -1.299 -0.278", "H 3.396 1.030 -2.474", "H -0.738 -0.898 -3.203", "H 0.483 2.494 -3.475", "H 1.126 -1.448 0.597", "H 2.583 -1.508 -0.102", "H -2.310 -1.698 3.170", "H 0.025 -2.131 2.211", "H 0.589 2.051 0.539", "H -0.110 2.227 2.531", "H -1.325 -1.295 -1.116", "H -1.918 -2.226 0.005"], "intermediate 2": ["O -0.370 2.240 2.635", "Hf 0.179 0.529 1.703", "O -0.647 -0.760 3.021", "O 2.078 0.463 2.390", "O 0.456 -1.159 0.319", "Hf 0.139 -1.491 -1.778", "O 1.464 0.032 -2.083", "O -1.823 -1.076 -1.399", "O 0.817 -3.373 -1.580", "F -1.156 2.890 -0.804", "F -0.181 -1.774 -3.736", "O 0.950 1.729 -0.070", "O -1.720 0.816 0.492", "H -1.226 2.680 2.546", "H -0.717 -1.715 2.885", "H 2.826 0.914 1.978", "H -1.858 0.101 -0.192", "H -2.451 -0.918 -2.119", "H 1.092 -3.758 -0.737", "H 1.569 0.435 -2.957", "H 0.181 2.292 -0.427", "H 1.229 1.157 -0.839", "H -1.633 1.677 -0.045", "H 0.802 -1.931 0.793"], "saddle 3": ["O 0.021 2.662 2.396", "Hf 0.148 0.785 1.612", "O -1.145 -0.087 2.925", "O 1.874 0.262 2.530", "O 0.032 -1.091 0.446", "Hf -0.013 -1.542 -1.659", "O -1.768 -0.434 -1.622", "O -0.435 -3.469 -1.385", "O 1.974 -1.192 -1.760", "F 0.523 1.658 -2.393", "F -0.108 -1.549 -3.671", "O 1.163 1.548 -0.133", "O -1.657 1.274 0.294", "H -0.561 2.885 3.134", "H -2.053 -0.354 2.735", "H 2.319 -0.583 2.375", "H -1.759 0.645 -0.505", "H 0.242 -4.154 -1.288", "H 2.422 -0.655 -1.092", "H -2.136 -0.103 -2.453", "H 0.821 1.608 -1.327", "H 2.130 1.519 -0.097", "H -1.704 2.178 -0.051", "H -0.329 -1.809 0.989"], "intermediate 3": ["O 1.797 1.936 2.444", "Hf 0.674 0.364 1.837", "O -0.818 0.545 3.190", "O 1.674 -1.087 2.833", "O -0.522 -0.940 0.582", "Hf -1.160 -1.174 -1.536", "O -1.650 -1.446 -3.498", "O -1.444 0.917 -1.596", "O 0.888 -0.865 -1.900", "F -0.935 -3.181 -1.301", "F -3.065 -1.354 -0.835", "O 2.124 0.039 0.114", "O -0.230 1.885 0.419", "H 1.786 2.835 2.090", "H -1.625 0.012 3.189", "H 2.483 -1.495 2.497", "H -0.728 1.543 -0.419", "H -2.346 1.266 -1.628", "H 1.195 -0.574 -2.770", "H -1.848 -0.722 -4.106", "H 1.681 -0.307 -0.755", "H 2.669 0.803 -0.127", "H 0.320 2.634 0.145", "H -0.922 -1.633 1.132"], "saddle 4": ["O 1.692 2.026 2.272", "Hf 0.610 0.300 2.010", "O -0.499 0.625 3.687", "O 1.925 -0.996 2.860", "O -0.651 -1.094 1.190", "Hf -1.219 -1.101 -2.074", "O -1.787 -1.095 -3.986", "O -0.963 0.943 -1.791", "O 0.828 -1.273 -1.918", "F -1.371 -3.107 -1.891", "F -2.739 -0.926 -0.765", "O 1.839 0.049 0.076", "O -0.685 1.674 0.688", "H 1.564 2.891 1.861", "H -1.246 0.052 3.908", "H 2.674 -1.379 2.384", "H -0.811 1.405 -0.285", "H -0.252 1.391 -2.272", "H 1.226 -2.153 -1.974", "H -1.871 -0.279 -4.499", "H 1.461 -0.463 -0.714", "H 2.267 0.842 -0.280", "H -0.456 2.615 0.684", "H -1.537 -0.947 0.829"], "the products' complex": ["O 0.245 -0.396 4.062", "Hf 0.618 -0.947 2.156", "O -1.244 -1.150 1.503", "O 1.466 0.833 1.554", "O 1.390 -1.496 0.093", "Hf -0.825 1.119 -2.109", "O -1.824 -0.338 -1.015", "O 0.970 0.051 -1.868", "O -1.502 0.373 -3.871", "F -2.265 2.528 -1.838", "F 0.267 2.510 -3.124", "O 1.514 -2.672 2.726", "O -0.188 2.013 -0.103", "H -0.374 0.289 4.351", "H -1.479 -0.862 0.578", "H 1.688 1.476 2.243", "H -2.343 -1.034 -1.441", "H 1.806 0.434 -2.169", "H -2.120 -0.366 -3.954", "H 2.153 -3.150 2.180", "H 1.205 -2.398 -0.210", "H 1.224 -0.868 -0.714", "H -0.840 2.485 0.437", "H 0.460 1.567 0.532"], "intermediate 4": ["O -1.016 -0.184 1.672", "Hf 0.037 1.318 0.659", "O 1.121 1.936 2.277", "O 0.343 3.046 -0.383", "O 1.326 0.080 -0.170", "Hf 1.374 -1.771 -0.976", "O 2.797 -1.348 -2.371", "O -0.337 -1.261 -2.108", "O -0.198 -2.392 0.619", "F 2.674 -2.502 0.418", "F 1.098 -3.703 -1.625", "O -1.452 0.769 -1.034", "O -1.874 2.529 1.389", "H -1.965 -0.153 1.851", "H 1.308 1.327 3.004", "H -0.299 3.713 -0.655", "H 3.158 -2.022 -2.962", "H -0.916 -1.950 -2.461", "H 0.116 -2.990 1.314", "H -1.077 -0.055 -1.525", "H -1.776 3.491 1.477", "H -1.565 1.458 -1.706", "H -0.571 -1.567 1.091", "H -2.306 2.230 2.205"], "saddle 5": ["O 0.600 3.352 -0.258", "Hf -0.081 1.634 0.610", "O -2.014 2.161 0.934", "O 0.679 2.090 2.441", "O -0.463 -0.370 0.898", "Hf 0.006 -2.254 0.054", "O -0.443 -1.467 -1.815", "O 2.004 -1.816 -0.218", "O -2.127 -2.010 0.839", "F 0.432 -3.148 1.822", "F -0.429 -4.081 -0.683", "O 2.006 0.813 0.014", "O -0.591 1.087 -1.575", "H 0.856 3.528 -1.172", "H -2.329 3.072 0.859", "H 0.319 1.708 3.253", "H -0.612 -1.940 -2.639", "H 2.652 -2.162 0.413", "H -2.806 -1.922 0.153", "H 2.437 1.226 -0.749", "H -0.541 0.090 -1.778", "H 2.077 -0.185 -0.111", "H -1.529 -0.950 0.983", "H -0.103 1.546 -2.274"]}, "run_times": ["search by a learned potential (OrbMol-v2) plus a model of solvation (24 atoms): 626 s on 32 vCPUs (AMD EPYC).", "convergence of saddles, with the descents to their ends, by B3LYP-D4 in C-PCM water, in PySCF, 16 runs (24 atoms): 501 to 1,941 s each on 8 vCPUs (AMD EPYC, Intel Xeon).", "relaxation of the lowest candidates by B3LYP-D4 in C-PCM water, in PySCF, 8 runs (15 to 24 atoms): 427 to 894 s each on 8 vCPUs (AMD EPYC, Intel Xeon).", "search by a learned potential (OrbMol-v2) plus a model of solvation, 5 runs (9 to 24 atoms): 114 to 3,100 s each on 16 vCPUs (AMD EPYC, Intel Xeon).", "vibrations by B3LYP-D4 in C-PCM water, in PySCF, 14 runs (15 to 24 atoms): 311 to 1,750 s each on 16 vCPUs (AMD EPYC, Intel Xeon).", "def2-TZVPD single points in PySCF, in four functionals in SMD water, and in ωB97M-V also in C-PCM and a vacuum, 16 runs (24 atoms): 584 to 1,190 s each on 8 vCPUs (AMD EPYC, Intel Xeon).", "relaxation of the lowest candidates by B3LYP-D4 in C-PCM water, in PySCF, 6 runs (2 to 9 atoms): 12 to 189 s each on 4 vCPUs (AMD EPYC).", "vibrations by B3LYP-D4 in C-PCM water, in PySCF, 6 runs (2 to 9 atoms): 7 to 174 s each on 4 vCPUs (AMD EPYC).", "def2-TZVPD single points in PySCF, in four functionals in SMD water, and in ωB97M-V also in C-PCM and a vacuum, 6 runs (2 to 15 atoms): 11 to 422 s each on 4 vCPUs (AMD EPYC).", "search by a learned potential (OrbMol-v2) plus a model of solvation, 3 runs (2 to 9 atoms): 11 to 290 s each on 4 vCPUs (AMD EPYC)."]}